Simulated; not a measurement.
{"formula": "AgFeOSe", "space_group": "P4/nmm", "property": "band gap", "method": {"name": "HSE06, without phonons or spin–orbit coupling", "program": "dft", "known_error": "In our tests on 44 magnetic insulators of 3d metals, HSE06 missed the measured gap, mostly an edge of absorption, by 0.7 eV on average, and was usually too wide."}, "notes": ["Whether the gap is direct is judged in the zone of the magnetic cell, which is twice as large as the crystal's primitive cell and folds its bands.", "HSE06 can hold up moments and open a false gap in a compound that is really a metal, as many with one d electron or a mixed valence are.", "The remaining notes are on the crystal's structure and ground state.", "r²SCAN can choose the wrong magnetic order, or give one to a crystal that really has none."], "values": {"band_gap_eV": 0.49, "gap_type": "indirect", "least_direct_gap_eV": 1.35}, "structure": {"origin_choice": 2, "cell": {"a": 3.813, "c": 9.371}, "sites": [["Ag", "2c", 0.25, 0.25, 0.3593], ["Fe", "2c", 0.25, 0.25, 0.9295], ["O", "2a", 0.75, 0.25, 0], ["Se", "2c", 0.25, 0.25, 0.6772]], "relaxed_in": "r²SCAN", "starting_structure": "a calculated one from the Open Quantum Materials Database"}, "ground_state": {"method": "r²SCAN", "program": "dft", "energy_above_hull_meV_per_atom": 63, "band_gap_eV": 0.06, "magnetic_order": "antiferromagnetic"}, "notes_on_the_results": {"notes": ["The remaining notes are on the crystal's structure and ground state.", "The crystal's relaxation began in space group Aem2 with 8 atoms in the primitive cell, and ended within 0.03 Å of the higher symmetry of space group P4/nmm."]}, "run_times": {"this_property": ["HSE06 single point with band energies, 2 runs (16 atoms, 32 k-points, bands at 2 k-points, spin-polarised): 49 s to 2.1 min each on 16 vCPUs (AMD EPYC).", "PBEsol+U single point, 2 runs (16 atoms, 8 k-points, spin-polarised): 8 to 10 s each on 4 vCPUs (AMD EPYC).", "PBEsol+U search for the lowest filling of the orbitals (16 atoms, 8 k-points, spin-polarised, light settings): 3.9 min on 4 vCPUs (AMD EPYC).", "Together these used 63 vCPU-minutes."]}}